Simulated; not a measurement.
{"formula": "IrZnSn", "space_group": "P4/nmm", "property": "electric field gradients and quadrupole couplings", "method": {"name": "r²SCAN", "program": "dft", "known_error": "These runs use's own PAW data, which differ from the ground state's."}, "notes": ["The gradients are for atoms at rest. Vzz is the tensor's principal value of largest size. A coupling is the size of eQVzz/h, for the isotope's tabulated quadrupole moment Q (Stone, IAEA, INDC(NDS)-0833, 2021).", "Spin–orbit coupling is left out, which can move the gradients at and beside Ir and Sn. In our tests it moved some heavy elements' by next to nothing, and Bi's in Bi₂Se₃ by over half."], "caution": "Some of these results are doubtful; see the notes after them.", "values": {"sites": {"Ir": {"Vzz_1e21_V_per_m2": 3.78, "asymmetry": 0.0, "Vzz_axis": "along c", "isotope": "191Ir", "quadrupole_coupling_size_MHz": 74.5, "highest_NQR_line_MHz": 37.2}, "Zn": {"Vzz_1e21_V_per_m2": -2.96, "asymmetry": 0.0, "isotope": "67Zn", "quadrupole_coupling_size_MHz": 8.74, "highest_NQR_line_MHz": 2.62}, "Sn": {"Vzz_1e21_V_per_m2": -18.2, "asymmetry": 0.0}}}, "structure": {"origin_choice": 2, "cell": {"a": 4.24, "c": 5.987}, "sites": [["Ir", "2a", 0.75, 0.25, 0], ["Zn", "2c", 0.25, 0.25, 0.2621], ["Sn", "2c", 0.25, 0.25, 0.7101]], "relaxed_in": "r²SCAN", "starting_structure": "a calculated one from the Alexandria database"}, "ground_state": {"method": "r²SCAN", "program": "dft", "energy_above_hull_meV_per_atom": 67, "magnetic_order": "none"}, "notes_on_the_results": {"notes": ["By Löwdin's projections in the DFT code, Ir's d orbitals hold 8.30 electrons, and dxy + dx²−y² − (dxz + dyz)/2 − dz² is −0.14, with z along the axis of Vzz. These counts move charge from anions to cations, so they compare only between sites with like neighbours, and to about 0.03 electron. A positive imbalance makes Vzz more positive, but uneven p orbitals, which aren't counted, often outweigh it.", "The gradient at Ir is less sure than the known error says.", "At Zn and Sn, a coarser mesh of k-points may change the gradient by up to a quarter, or by 0.04 × 10²¹ V/m² where it is small."]}, "run_times": {"this_property": ["r²SCAN single point with electric field gradients (6 atoms, 3,528 k-points): 41 s on 4 vCPUs (Intel Xeon).", "r²SCAN single point with electric field gradients on a coarser k-mesh as a check (6 atoms, 1,694 k-points): 22 s on 4 vCPUs (Intel Xeon).", "r²SCAN single point (6 atoms, 810 k-points): 13 s on 4 vCPUs (AMD EPYC).", "Together these used 5.1 vCPU-minutes."]}}